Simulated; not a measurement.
{"formula": "Ag13Al2", "space_group": "P-1", "property": "electric field gradients and quadrupole couplings", "method": {"name": "r²SCAN", "program": "dft", "known_error": "In our tests on 74 crystals, 83 quadrupole couplings of various elements lay typically 10% from the measured ones, and within 25% four times in five, though small ones can be far off."}, "notes": ["The gradients are for atoms at rest. Vzz is the tensor's principal value of largest size. A coupling is the size of eQVzz/h, for the isotope's tabulated quadrupole moment Q (Stone, IAEA, INDC(NDS)-0833, 2021). A site's number counts its element's sites in the structure's order."], "caution": "Some of these results are doubtful; see the notes after them.", "structure": {"cell": {"a": 5.005, "b": 7.063, "c": 7.658, "alpha": 109.17, "beta": 95.54, "gamma": 89.62}, "sites": [["Ag", "1a", 0, 0, 0], ["Ag", "2i", 0.1358, 0.2536, 0.7873], ["Ag", "2i", 0.1983, 0.398, 0.1969], ["Ag", "2i", 0.2623, 0.526, 0.5978], ["Ag", "2i", 0.3328, 0.6637, 0.0025], ["Ag", "2i", 0.3847, 0.805, 0.4078], ["Ag", "2i", 0.4701, 0.929, 0.7986], ["Al", "2i", 0.0702, 0.1368, 0.3958]], "relaxed_in": "r²SCAN", "starting_structure": "a calculated one from the Alexandria database"}, "values": {"sites": {"Ag1": {"Vzz_1e21_V_per_m2": -1.77, "asymmetry": 0.13}, "Ag2": {"Vzz_1e21_V_per_m2": 1.35, "asymmetry": 0.37}, "Ag3": {"Vzz_1e21_V_per_m2": null}, "Ag4": {"Vzz_1e21_V_per_m2": 1.03, "asymmetry": 0.49}, "Ag5": {"Vzz_1e21_V_per_m2": null}, "Ag6": {"Vzz_1e21_V_per_m2": -0.77, "asymmetry": 0.27}, "Ag7": {"Vzz_1e21_V_per_m2": 0.87, "asymmetry": 0.12}, "Al": {"Vzz_1e21_V_per_m2": -0.37, "asymmetry": 0.68, "Vzz_axis": "at 46° to its shortest bond (to Ag)", "isotope": "27Al", "quadrupole_coupling_size_MHz": 1.31, "highest_NQR_line_MHz": 0.366}}}, "ground_state": {"method": "r²SCAN", "program": "dft", "energy_above_hull_meV_per_atom": 21, "magnetic_order": "none"}, "notes_on_the_results": {"notes": ["In 10²¹ V/m², Vzz comes out as −0.66 (asymmetry 0.83) at Ag3 and −0.29 (asymmetry 0.61) at Ag5. That isn't given as a value, since it changes much with the k-points.", "At Al, a coarser mesh of k-points changes the gradient by 12%.", "By Löwdin's projections, Al's p orbital along the axis of Vzz holds 0.97 electrons, and the two across it 0.91 each on average. These counts move charge from anions to cations, so they compare only between sites with like neighbours, and to about 0.03 electron. In our tests an imbalance of under 0.2 electron followed the gradient poorly.", "At Ag1, Ag2, Ag4, Ag6 and Ag7, a coarser mesh of k-points may change the gradient by up to a quarter, or by 0.04 × 10²¹ V/m² where it is small.", "Where the asymmetry is near 1, Vzz's sign and axis say little."]}, "run_times": {"this_property": ["r²SCAN single point with electric field gradients, 2 runs (15 atoms): 26 s (360 k-points) and 36 s (792 k-points) on 16 vCPUs (AMD EPYC).", "r²SCAN single point (15 atoms, 360 k-points): 48 s on 16 vCPUs (AMD EPYC).", "Together these used 29 vCPU-minutes."]}}